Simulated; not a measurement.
{"material": "Na(110) on Al-ended Ti₃AlC₂(0001) (312 MAX structure)", "family": "metal films on conducting carbides and nitrides", "design": {"metal": "Na(110)", "substrate": "Ti3AlC2(0001):Al"}, "interface": "Na(110) on Al-ended Ti₃AlC₂(0001) (312 MAX structure)", "metal_structure": "bcc", "model": "A clean film on a clean face, at 0 K. It is strained to a common cell with at least six of its atoms to a layer, and never to a smaller one or a multiple of that, even where the two lattices match, so it usually meets the face at many different sites. The work of adhesion is the work to part them, or twice the metal's surface energy if that is less. The contact angle follows from it by the Young–Dupré equation.", "method": "r²SCAN+rVV10 with PAW at 450 eV, in the DFT code. The learned potential PET-MAD searched for the face's reconstruction and the film's placing, and DFT relaxed the lowest that it found, with the ceramic's lower half held and the film's outer layers rigid. There is no dipole correction. Each material's crystal and surface energy, and an insulator's band edges, were calculated once beforehand, and aren't among this design's timed runs.", "check_against_measurements": {"summary": "The work of adhesion was compared with published wetting, mostly read at second hand (Samsonov 1980, Xiao 1996, Nicholas 1998, Frage 2002, and others). Nearly all is of liquid drops, whose works were divided by 0.78, the median ratio of the liquids' measured tensions to the calculated surface energies. Only six pairs on these crystals were scored, too few for a verdict. Changes between Ag, Cu, Co and Ni on TiN were 0.89 J/m² off, against 1.68 for predicting none. The one change of substrate was 2.7 J/m² off, against a single doubtful angle for Co on ZrN, so the least change is supported only for a change of metal. On TiN and TiC, Ag, Cu, Co and Sn came out 0.5 to 1.2 J/m² too high. Pairs that reacted in the laboratory or were disputed were left out, though some are allowed here, such as Co on TiC. The angle was not scored, and the height is unchecked. Those six are all on the rock salt structure. Two that were found later, Cu on Mo₂C and Ag on Ti₂SnC, were missed by 0.1 and 0.2 J/m². The second was calculated to wet fully, so its value is just twice silver's surface energy. The other structures are unchecked, as are films of Sb, Bi and compounds.", "properties": {"work of adhesion": {"bar": "missed, with an error in a change of 1.30 J/m² where at most 0.45 was allowed, on 4 independent changes where 8 were needed", "least_change_taken_as_resolved": "1.5 J/m²"}}}, "warnings": ["This face's ending names its highest atoms, or an ionic crystal's highest cation, which needn't make up its whole outer plane."], "work_of_adhesion_J_per_m2": 0.53, "work_to_part_J_per_m2": 0.9, "work_to_part_before_sides_relax_J_per_m2": 0.94, "work_to_part_by_PET_MAD_J_per_m2": 0.89, "given_back_as_sides_relax_J_per_m2": {"film": 0.01, "ceramic": 0.03}, "contact_angle_degrees": 0, "metal_surface_energy_J_per_m2": 0.26, "ceramic_surface_energy_mean_of_both_faces_J_per_m2": 2.29, "first_layer_above_highest_ceramic_atom_angstrom": 2.71, "first_layer_to_nearest_ceramic_atom": {"Na–Ti": {"least_angstrom": 5.01, "mean_angstrom": 5.13, "film_atoms": 6, "film_atoms_near_the_least": 6, "near_means_within_angstrom": 0.35}, "Na–C": {"least_angstrom": 6.12, "mean_angstrom": 6.22, "film_atoms": 6, "film_atoms_near_the_least": 6, "near_means_within_angstrom": 0.35}, "Na–Al": {"least_angstrom": 3.05, "mean_angstrom": 3.12, "film_atoms": 6, "film_atoms_near_the_least": 6, "near_means_within_angstrom": 0.35}}, "in_the_top_angstrom_of_a_cell_of_the_bare_face": "1 Al", "area_angstrom2": 73.2, "film_principal_strains": [0.016, -0.0419], "angle_as_laid_between_film_shortest_in_plane_bond_and_face_shortest_repeat_degrees": 13.9, "k_mesh": [3, 3, 1], "crystals": ["Ti₃AlC₂ is indexed in P63/mmc, with a = 3.064 Å, c = 18.600 Å, as DFT relaxed it. It started from the Materials Project's entry mp-3747, which PET-MAD relaxed first."], "structure_relaxed_by_PET_MAD": {"cell_angstrom": [[-7.66, 2.653, 0.0], [-4.596, -7.96, 0.0], [0.0, 0.0, 39.1]], "elements": ["Ti", "Ti", "Ti", "Ti", "Ti", "Ti", "Ti", "Ti", "Ti", "C", "C", "C", "C", "C", "C", "C", "C", "C", "Ti", "Ti", "Ti", "Ti", "Ti", "Ti", "Ti", "Ti", "Ti", "C", "C", "C", "C", "C", "C", "C", "C", "C", "Ti", "Ti", "Ti", "Ti", "Ti", "Ti", "Ti", "Ti", "Ti", "Al", "Al", "Al", "Al", "Al", "Al", "Al", "Al", "Al", "Ti", "Ti", "Ti", "Ti", "Ti", "Ti", "Ti", "Ti", "Ti", "C", "C", "C", "C", "C", "C", "C", "C", "C", "Ti", "Ti", "Ti", "Ti", "Ti", "Ti", "Ti", "Ti", "Ti", "C", "C", "C", "C", "C", "C", "C", "C", "C", "Ti", "Ti", "Ti", "Ti", "Ti", "Ti", "Ti", "Ti", "Ti", "Al", "Al", "Al", "Al", "Al", "Al", "Al", "Al", "Al", "Na", "Na", "Na", "Na", "Na", "Na", "Na", "Na", "Na", "Na", "Na", "Na", "Na", "Na", "Na", "Na", "Na", "Na", "Na", "Na", "Na", "Na", "Na", "Na"], "positions_angstrom": [[-6.128, -3.538, 5.5], [-9.192, -3.538, 5.5], [-4.596, -6.191, 5.5], [-4.596, -0.884, 5.5], [-7.66, -0.884, 5.5], [-3.064, -3.538, 5.5], [-7.66, -6.191, 5.5], [-6.128, 1.769, 5.5], [-1.532, -0.884, 5.5], [-4.596, -4.422, 6.523], [-7.66, -4.422, 6.523], [-10.724, -4.422, 6.523], [-3.064, -1.769, 6.523], [-6.128, -1.769, 6.523], [-9.192, -1.769, 6.523], [-6.128, -7.076, 6.523], [-4.596, 0.884, 6.523], [-7.66, 0.884, 6.523], [-10.724, -2.654, 7.852], [-6.128, -5.307, 7.852], [-9.192, -5.307, 7.852], [-9.192, -0.0, 7.852], [-4.596, -2.654, 7.852], [-7.66, -2.654, 7.852], [-7.66, 2.653, 7.852], [-3.064, -0.0, 7.852], [-6.128, -0.0, 7.852], [-6.128, -3.538, 9.13], [-9.192, -3.538, 9.13], [-4.596, -6.192, 9.13], [-4.596, -0.885, 9.13], [-7.66, -0.885, 9.13], [-3.064, -3.538, 9.13], [-7.66, -6.192, 9.13], [-6.128, 1.769, 9.13], [-1.532, -0.885, 9.13], [-4.596, -4.423, 10.205], [-7.66, -4.423, 10.205], [-10.724, -4.423, 10.205], [-3.064, -1.769, 10.205], [-6.128, -1.769, 10.205], [-9.192, -1.769, 10.205], [-6.128, -7.076, 10.205], [-4.596, 0.884, 10.205], [-7.66, 0.884, 10.205], [-3.064, -5.307, 12.492], [-6.128, -5.307, 12.492], [-9.192, -5.307, 12.492], [-1.532, -2.653, 12.492], [-4.596, -2.653, 12.492], [-7.66, -2.653, 12.492], [0.0, 0.0, 12.492], [-3.064, -0.0, 12.492], [-6.128, -0.0, 12.492], [-4.593, -4.425, 14.783], [-7.657, -4.424, 14.783], [-10.72, -4.425, 14.782], [-3.061, -1.772, 14.783], [-6.125, -1.773, 14.784], [-9.188, -1.771, 14.784], [-6.124, -7.078, 14.782], [-4.593, 0.881, 14.783], [-7.656, 0.88, 14.782], [-6.126, -3.541, 15.86], [-9.188, -3.54, 15.858], [-4.593, -6.194, 15.857], [-4.593, -0.89, 15.858], [-7.657, -0.889, 15.86], [-3.061, -3.541, 15.859], [-7.656, -6.195, 15.857], [-6.124, 1.764, 15.857], [-1.528, -0.89, 15.856], [-3.061, -5.304, 17.159], [-6.128, -5.308, 17.161], [-9.186, -5.306, 17.158], [-1.527, -2.656, 17.165], [-4.596, -2.656, 17.164], [-7.657, -2.654, 17.168], [0.003, -0.004, 17.155], [-3.059, -0.004, 17.161], [-6.125, -0.006, 17.161], [-4.597, -4.422, 18.446], [-7.661, -4.427, 18.456], [-10.716, -4.421, 18.434], [-3.057, -1.772, 18.45], [-6.125, -1.776, 18.458], [-9.187, -1.766, 18.456], [-6.127, -7.083, 18.443], [-4.587, 0.876, 18.44], [-7.653, 0.879, 18.448], [-6.134, -3.551, 19.546], [-9.199, -3.528, 19.539], [-4.594, -6.198, 19.516], [-4.587, -0.89, 19.535], [-7.649, -0.882, 19.55], [-3.066, -3.533, 19.538], [-7.662, -6.203, 19.537], [-6.111, 1.772, 19.515], [-1.519, -0.888, 19.539], [-3.186, -5.251, 21.768], [-6.133, -5.44, 21.787], [-9.186, -5.216, 21.789], [-1.51, -2.667, 21.828], [-4.682, -2.66, 21.798], [-7.681, -2.637, 21.85], [0.115, -0.016, 21.739], [-3.029, -0.054, 21.839], [-6.035, 0.067, 21.779], [-8.525, 3.124, 24.519], [-10.882, 0.5, 24.475], [-13.828, -1.329, 24.478], [-12.076, 3.893, 24.471], [-15.029, 2.032, 24.479], [-9.756, -3.222, 24.514], [-6.324, 2.166, 27.516], [-9.11, -0.053, 27.62], [-11.896, -2.27, 27.519], [-10.164, 3.496, 27.634], [-12.935, 1.277, 27.523], [-15.717, -0.948, 27.628], [-8.196, 2.829, 30.623], [-11.004, 0.617, 30.623], [-13.813, -1.594, 30.623], [-12.026, 4.155, 30.623], [-14.834, 1.944, 30.623], [-9.983, -2.92, 30.623], [-6.281, 2.165, 33.6], [-9.09, -0.046, 33.6], [-11.898, -2.257, 33.6], [-10.111, 3.492, 33.6], [-12.919, 1.281, 33.6], [-15.728, -0.93, 33.6]]}, "structure_relaxed_by_DFT": {"cell_angstrom": [[-7.66, 2.653, 0.0], [-4.596, -7.96, 0.0], [0.0, 0.0, 39.1]], "elements": ["Ti", "Ti", "Ti", "Ti", "Ti", "Ti", "Ti", "Ti", "Ti", "C", "C", "C", "C", "C", "C", "C", "C", "C", "Ti", "Ti", "Ti", "Ti", "Ti", "Ti", "Ti", "Ti", "Ti", "C", "C", "C", "C", "C", "C", "C", "C", "C", "Ti", "Ti", "Ti", "Ti", "Ti", "Ti", "Ti", "Ti", "Ti", "Al", "Al", "Al", "Al", "Al", "Al", "Al", "Al", "Al", "Ti", "Ti", "Ti", "Ti", "Ti", "Ti", "Ti", "Ti", "Ti", "C", "C", "C", "C", "C", "C", "C", "C", "C", "Ti", "Ti", "Ti", "Ti", "Ti", "Ti", "Ti", "Ti", "Ti", "C", "C", "C", "C", "C", "C", "C", "C", "C", "Ti", "Ti", "Ti", "Ti", "Ti", "Ti", "Ti", "Ti", "Ti", "Al", "Al", "Al", "Al", "Al", "Al", "Al", "Al", "Al", "Na", "Na", "Na", "Na", "Na", "Na", "Na", "Na", "Na", "Na", "Na", "Na", "Na", "Na", "Na", "Na", "Na", "Na", "Na", "Na", "Na", "Na", "Na", "Na"], "positions_angstrom": [[-6.128, -3.538, 5.5], [-9.192, -3.538, 5.5], [-4.596, -6.191, 5.5], [-4.596, -0.884, 5.5], [-7.66, -0.884, 5.5], [-3.064, -3.538, 5.5], [-7.66, -6.191, 5.5], [-6.128, 1.769, 5.5], [-1.532, -0.884, 5.5], [-4.596, -4.422, 6.523], [-7.66, -4.422, 6.523], [-10.724, -4.422, 6.523], [-3.064, -1.769, 6.523], [-6.128, -1.769, 6.523], [-9.192, -1.769, 6.523], [-6.128, -7.076, 6.523], [-4.596, 0.884, 6.523], [-7.66, 0.884, 6.523], [-10.724, -2.654, 7.852], [-6.128, -5.307, 7.852], [-9.192, -5.307, 7.852], [-9.192, -0.0, 7.852], [-4.596, -2.654, 7.852], [-7.66, -2.654, 7.852], [-7.66, 2.653, 7.852], [-3.064, -0.0, 7.852], [-6.128, -0.0, 7.852], [-6.128, -3.538, 9.13], [-9.192, -3.538, 9.13], [-4.596, -6.192, 9.13], [-4.596, -0.885, 9.13], [-7.66, -0.885, 9.13], [-3.064, -3.538, 9.13], [-7.66, -6.192, 9.13], [-6.128, 1.769, 9.13], [-1.532, -0.885, 9.13], [-4.596, -4.423, 10.205], [-7.66, -4.423, 10.205], [-10.724, -4.423, 10.205], [-3.064, -1.769, 10.205], [-6.128, -1.769, 10.205], [-9.192, -1.769, 10.205], [-6.128, -7.076, 10.205], [-4.596, 0.884, 10.205], [-7.66, 0.884, 10.205], [-3.064, -5.307, 12.492], [-6.128, -5.307, 12.492], [-9.192, -5.307, 12.492], [-1.532, -2.653, 12.492], [-4.596, -2.653, 12.492], [-7.66, -2.653, 12.492], [0.0, 0.0, 12.492], [-3.064, 0.0, 12.492], [-6.128, 0.0, 12.492], [-4.597, -4.422, 14.775], [-7.66, -4.421, 14.775], [-10.724, -4.422, 14.773], [-3.065, -1.771, 14.775], [-6.129, -1.771, 14.776], [-9.192, -1.769, 14.776], [-6.128, -7.076, 14.773], [-4.597, 0.883, 14.773], [-7.66, 0.882, 14.774], [-6.13, -3.538, 15.852], [-9.193, -3.536, 15.849], [-4.598, -6.191, 15.847], [-4.597, -0.888, 15.848], [-7.661, -0.887, 15.851], [-3.065, -3.538, 15.85], [-7.661, -6.192, 15.846], [-6.129, 1.767, 15.845], [-1.532, -0.887, 15.846], [-3.066, -5.302, 17.14], [-6.133, -5.307, 17.14], [-9.191, -5.306, 17.135], [-1.532, -2.656, 17.146], [-4.6, -2.656, 17.146], [-7.662, -2.653, 17.148], [-0.002, -0.003, 17.133], [-3.065, -0.004, 17.138], [-6.129, -0.006, 17.14], [-4.602, -4.42, 18.425], [-7.669, -4.423, 18.429], [-10.724, -4.418, 18.406], [-3.063, -1.769, 18.426], [-6.132, -1.776, 18.436], [-9.193, -1.76, 18.434], [-6.136, -7.079, 18.415], [-4.594, 0.877, 18.41], [-7.66, 0.88, 18.422], [-6.139, -3.554, 19.522], [-9.204, -3.528, 19.508], [-4.601, -6.198, 19.484], [-4.592, -0.887, 19.506], [-7.652, -0.881, 19.526], [-3.069, -3.528, 19.516], [-7.674, -6.201, 19.505], [-6.117, 1.772, 19.479], [-1.528, -0.884, 19.508], [-3.218, -5.247, 21.729], [-6.142, -5.472, 21.747], [-9.211, -5.204, 21.74], [-1.489, -2.657, 21.805], [-4.708, -2.651, 21.769], [-7.694, -2.655, 21.824], [0.117, -0.029, 21.683], [-3.022, -0.049, 21.793], [-6.022, 0.091, 21.74], [-8.436, 3.044, 24.57], [-10.897, 0.475, 24.529], [-13.863, -1.371, 24.516], [-12.002, 3.934, 24.52], [-14.982, 2.014, 24.517], [-9.79, -3.169, 24.549], [-6.313, 2.161, 27.515], [-9.105, -0.051, 27.608], [-11.902, -2.27, 27.516], [-10.15, 3.495, 27.632], [-12.935, 1.274, 27.523], [-15.724, -0.947, 27.619], [-8.202, 2.831, 30.633], [-11.01, 0.619, 30.633], [-13.819, -1.592, 30.633], [-12.032, 4.157, 30.633], [-14.84, 1.946, 30.633], [-9.989, -2.918, 30.633], [-6.287, 2.167, 33.61], [-9.095, -0.044, 33.61], [-11.904, -2.255, 33.61], [-10.117, 3.494, 33.61], [-12.925, 1.283, 33.61], [-15.734, -0.928, 33.61]]}, "work_of_adhesion_is_capped": "The calculated work to part is larger than the metal's own work of cohesion, so the work of adhesion is the latter. The work to part is the interface's, and a margin of under about 0.1 J/m² doesn't settle which would break first.", "run_times": ["search of a film's placings with PET-MAD (132 atoms): 39 s on 16 vCPUs (AMD EPYC).", "r²SCAN+rVV10 relaxation of a slab, 5 runs (24 to 132 atoms): 25 to 211 s each on 16 vCPUs (AMD EPYC, Intel Xeon)."]}